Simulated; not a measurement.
{"formula": "SrPdPt", "space_group": "Imma", "property": "surface energy and work function", "of": {"face": "(0 1 1)", "termination": "half a plane of Pd, with Sr at 0.58 Å beneath it as cut"}, "method": {"name": "r²SCAN on a slab", "program": "dft", "known_error": "In our r²SCAN tests, work functions were 0.2 eV too low on average and up to 0.7 (37 faces of 16 crystals), and five elements' mean surface energies within 21% of measurement; compounds' are untested."}, "notes": ["The surface stress is rough: in our test on one face of a metal, it went from 0.8 to 1.9 N/m with the mesh and the thickness.", "The cut leaves half of one plane on each side, and a face that ends in a whole plane can have very different values.", "The cut breaks 18.9 Sr–Pd (3.23 to 3.27 Å), 15.1 Sr–Pt (3.26 Å), 11.3 Sr–Sr (3.39 to 3.40 Å), 7.6 Pd–Pt (2.77 Å) and 3.8 Pd–Pd (2.78 Å) bonds per nm², for the two new faces together.", "The slab is bare and stoichiometric. A learned potential (PET-OMat) chose its cut and starting positions, from which r²SCAN relaxed it. A reconstruction may have been missed, and no other thickness was tried.", "The values leave out spin–orbit coupling."], "values": {"surface_energy_J_per_m2": 1.06, "work_function_eV": 2.55, "tensile_surface_stress_averaged_over_directions_N_per_m": 2.6, "outer_atoms_move_out_from_slab_middle_A": {"Pd": -0.12}}, "structure": {"cell": {"a": 5.504, "b": 5.566, "c": 7.85}, "sites": [["Sr", "4e", 0, 0.25, 0.6232], ["Pd", "4a", 0, 0, 0], ["Pt", "4c", 0.25, 0.25, 0.25]], "relaxed_in": "r²SCAN", "starting_structure": "a calculated one from the Open Quantum Materials Database", "slab": {"atoms": 36, "thickness_A": 13.6, "surface_cell": {"a": 5.54, "b": 9.56, "gamma": 89.5}}}, "ground_state": {"method": "r²SCAN", "program": "dft", "energy_above_hull_meV_per_atom": 0, "magnetic_order": "none"}, "notes_on_the_results": {"notes": ["Another cut of this face gives 1.09 J/m², as the mean of its two sides."]}, "run_times": {"this_property": ["The learned potential PET-OMat, first guess at the structure, which DFT may not use (6 atoms): 8 s on 4 vCPUs (AMD EPYC).", "The learned potential PET-OMat, screening and relaxations of candidate slabs, 3 runs (at most 112 atoms): from 43 s (1 face) to 2.2 min (12 faces) on 16 vCPUs, summing to 3.7 min.", "r²SCAN relaxation in a fixed cell, 7 runs (cell with vacuum): from 21 s (18 atoms, 49 k-points, 5 steps) to 1.9 min (36 atoms, 28 k-points, 5 steps) on 16 vCPUs, summing to 7.1 min.", "r²SCAN single point, 12 runs: from 23 s (18 atoms, 100 k-points, cell with vacuum) to 2.7 min (36 atoms, 60 k-points, cell with vacuum) on 16 vCPUs, summing to 14 min.", "r²SCAN single point, 2 runs (6 atoms, 1,500 k-points): 23 s to 2.0 min each on 4 vCPUs.", "Together these used 6.7 vCPU-hours.", "These runs were for 7 cuts of its faces together."]}}